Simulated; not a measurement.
{"formula": "PtSn2", "space_group": "Fm-3m", "property": "surface energy and work function", "of": {"face": "(1 0 0)", "termination": "half a plane of Pt, with 2 Sn at 1.62 Å beneath it as cut"}, "method": {"name": "r²SCAN on a slab", "program": "dft", "known_error": "In our r²SCAN tests, work functions were 0.2 eV too low on average and up to 0.7 (37 faces of 16 crystals), and five elements' mean surface energies within 21% of measurement; compounds' are untested."}, "notes": ["The surface stress is rough: in our test on one face of a metal, it went from 0.8 to 1.9 N/m with the mesh and the thickness.", "The cut leaves half of one plane on each side, and a face that ends in a whole plane can have very different values.", "The cut breaks 19.0 Pt–Sn (2.81 Å) and 9.5 Sn–Sn (3.24 Å) bonds per nm², for the two new faces together.", "The slab is bare and stoichiometric. A learned potential (PET-OMat) chose its cut and starting positions, from which r²SCAN relaxed it. A reconstruction may have been missed, and no other thickness was tried.", "The values leave out spin–orbit coupling."], "structure": {"cell": {"a": 6.48}, "sites": [["Pt", "4a", 0, 0, 0], ["Sn", "8c", 0.25, 0.25, 0.25]], "relaxed_in": "r²SCAN", "starting_structure": "a measured one from the Crystallography Open Database", "slab": {"atoms": 30, "thickness_A": 16.2, "surface_cell": {"a": 6.48, "b": 6.48, "gamma": 90.0}}}, "values": {"surface_energy_J_per_m2": 0.78, "work_function_eV": 4.69, "tensile_surface_stress_averaged_over_directions_N_per_m": 0.0, "outer_atoms_move_out_from_slab_middle_A": {"Pt": -0.75}}, "ground_state": {"method": "r²SCAN", "program": "dft", "energy_above_hull_meV_per_atom": 0, "magnetic_order": "none"}, "notes_on_the_results": {"notes": ["Another cut of this face gives 0.92 J/m², as the mean of its two sides."]}, "run_times": {"this_property": ["The learned potential PET-OMat, first guess at the structure, which DFT may not use (3 atoms): 8 s on 4 vCPUs (AMD EPYC).", "The learned potential PET-OMat, screening and relaxations of candidate slabs, 3 runs (at most 112 atoms): from 25 s (1 face) to 68 s (8 faces) on 16 vCPUs (Intel Xeon), summing to 2.0 min.", "r²SCAN relaxation in a fixed cell, 5 runs (cell with vacuum): from 26 s (12 atoms, 64 k-points, 4 steps) to 10 min (42 atoms, 24 k-points, 5 steps) on 16 vCPUs (AMD EPYC), summing to 21 min.", "r²SCAN single point, 6 runs: from 38 s (12 atoms, 144 k-points, cell with vacuum) to 99 s (15 atoms, 144 k-points, cell with vacuum) on 4 vCPUs (Intel Xeon), summing to 6.7 min.", "r²SCAN single point, 4 runs: from 58 s (21 atoms, 108 k-points, cell with vacuum) to 3.5 min (42 atoms, 60 k-points, cell with vacuum) on 16 vCPUs (AMD EPYC), summing to 7.2 min.", "Together these used 8.6 vCPU-hours.", "These runs were for 5 cuts of its faces together."]}}